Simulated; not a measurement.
{"formula": "Zr4NbZn3", "space_group": "P4/mmm", "property": "plasma frequency and Fermi velocity", "method": {"name": "r²SCAN", "program": "The DFT code and BoltzTraP2 26.3.1", "known_error": "In our tests on 28 metals, its plasma frequencies missed the measured ones by 13% in the median and were mostly too high, most of all in the magnets Fe and FeSn, at 1.7 and 2.6 times the measured."}, "notes": ["BoltzTraP2 interpolated the bands from 840 irreducible k-points. The sums over the Fermi surface are at 300 K, without spin–orbit coupling. The plasma frequency is Drude's, unscreened. All electrons are taken to have one mean free path λ, which isn't calculated. Correlations that make electrons heavier are left out."], "structure": {"cell": {"a": 3.385, "c": 13.228}, "sites": [["Zr", "2g", 0, 0, 0.1281], ["Zr", "2g", 0, 0, 0.3766], ["Nb", "1c", 0.5, 0.5, 0], ["Zn", "1d", 0.5, 0.5, 0.5], ["Zn", "2h", 0.5, 0.5, 0.2528]], "relaxed_in": "r²SCAN", "starting_structure": "a calculated one from the Alexandria database"}, "values": {"plasma_frequency_eV": 3.7, "rms_fermi_velocity_1e5_m_per_s": 3.6, "resistivity_times_mean_free_path_1e-16_ohm_m2": 13.8, "lowest_plasma_frequency_eV": 2.27, "highest_plasma_frequency_eV": 4.24, "resistivity_times_mean_free_path_along_best_axis_1e-16_ohm_m2": 10.8, "resistivity_times_mean_free_path_along_worst_axis_1e-16_ohm_m2": 30.8}, "ground_state": {"method": "r²SCAN", "program": "dft", "energy_above_hull_meV_per_atom": 34, "magnetic_order": "none"}, "notes_on_the_results": {"notes": ["The plasma frequency is 4.24 eV in the ab plane and 2.27 along c, with a root mean square of 3.70. On their own k-mesh, these sums have 0.77 states per eV and atom at the Fermi level.", "The resistivity times λ is 10.8 × 10⁻¹⁶ Ω m² in the ab plane and 30.8 along c, with a harmonic mean of 13.8."]}, "run_times": {"this_property": ["r²SCAN single point with band energies, 2 runs (8 atoms, 288 k-points): 11 s (bands at 63 k-points) and 13 s (bands at 144 k-points) on 4 vCPUs (AMD EPYC).", "r²SCAN single point with band energies, 5 runs (8 atoms, 288 k-points): from 10 s (bands at 330 k-points) to 17 s (bands at 840 k-points) on 16 vCPUs (AMD EPYC), summing to 69 s.", "BoltzTraP2, band interpolation and Boltzmann transport, 4 runs (8 atoms, 7 bands): from 3 s (63 irreducible k-points) to 7 s (840 irreducible k-points) on 4 vCPUs (AMD EPYC), summing to 16 s.", "Together these used 21 vCPU-minutes."]}}